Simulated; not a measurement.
{"formula": "InSb", "space_group": "F-43m", "property": "the gap in a hybrid whose share of exact exchange follows the crystal's screening", "method": {"name": "a dielectric-dependent hybrid, starting from the crystal as relaxed in r²SCAN+rVV10", "program": "dft", "run_in": "DD-r²SCANH", "by_quantity": ["band gap: DD-r²SCANH; without spin–orbit coupling, which may invert its bands"], "in_general": "DD-r²SCANH is r²SCAN with a share 1/ε∞ of exact exchange at every range. Elements beyond Ni bring spin–orbit coupling, except beside some lanthanides. Zero-point motion, narrowing wide gaps by up to 1 eV, is omitted. Allowing for both, over 39 solids (Riemelmoser et al., 2026, Nat. Commun. 17, 8323) its mean error was 0.1 eV for gaps under 4.5 eV and 0.4 above. HSE06 rivals it only below 2 eV. The DFT code gives the permittivity and the levels, and our own scripts find the band edges among them.", "caveats": ["This hybrid has no fitted number, but its authors chose r²SCAN as its base by agreement with measured band gaps, and this crystal may have been among those compared."]}, "notes": ["That share is the inverse of the electronic permittivity, which by perturbation theory in r²SCAN is 16.3."], "structure": {"cell": {"a": 6.522}, "sites": [["In", "4a", 0, 0, 0], ["Sb", "4c", 0.25, 0.25, 0.25]], "relaxed_in": "r²SCAN+rVV10", "starting_structure": "a measured one from the Crystallography Open Database"}, "values": {"band_gap_by_DD-r²SCANH_in_eV": null, "excess_of_the_least_direct_gap_over_the_band_gap_by_DD-r²SCANH_in_eV": null, "electronic_permittivity_by_r²SCAN": 16.34}, "notes_on_the_results": {"notes": ["The DFT code calculated the crystal as relaxed in r²SCAN+rVV10, with no atom moved, in the dielectric-dependent hybrid DD-r²SCANH, which here is r²SCAN with 6.1% exact exchange at every range.", "Band gap in DD-r²SCANH, without spin–orbit coupling: 0.35 eV, direct, at Γ.", "The gap with the coupling isn't given. The coupling leaves r²SCAN with little or no gap, so this calculation can't rule out that it inverts the bands, which this hybrid would misjudge."]}, "run_times": {"this_calculation": ["r²SCAN DFPT permittivity and Born charges with their ground state (2 atoms, 8×8×8 k-mesh, 10×10×10 non-uniform k-mesh for the field's response in a reduced basis): 43 s on 4 vCPUs (Intel Xeon).", "r²SCAN-based global hybrid single point (2 atoms, 6×6×6 k-mesh): 7 s on 16 vCPUs (Intel Xeon).", "r²SCAN-based global hybrid single point with band energies, 3 runs (2 atoms, 6×6×6 k-mesh, bands at 2 k-points): 8 to 14 s each on 16 vCPUs (Intel Xeon), summing to 30 s.", "r²SCAN+SOC single point with band energies (2 atoms, 6×6×6 k-mesh, with a search for the band edges over many further k-points): 8 s on 4 vCPUs (Intel Xeon).", "Together these used 13 vCPU-minutes."]}}